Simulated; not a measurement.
{"formula": "Bi(TeO3)F", "space_group": "P2_1/m", "property": "phonon spectrum", "method": {"name": "harmonic phonons by finite displacements in r²SCAN", "program": "Our DFT code for the forces and phonopy 4.13 for the interpolation, with our own scripts for the force constants and sums", "known_error": "In our tests of r²SCAN, 11 of 136 crystals with a measured structure had an imaginary mode, and in 7 crystals whose lowest mode was at 20i to 73i cm⁻¹, VASP's lay within 9 cm⁻¹ of it."}, "notes": ["The force constants are from frozen waves at 10 distinct wavevectors, on a superlattice that is at least 13 Å across.", "The LO–TO splitting is from Born charges and ε∞ found by perturbation theory in our DFT code with r²SCAN.", "The optical frequencies at Γ are without the shift of the longitudinal modes.", "The zone's boundary is listed only where a wave doubles the cell.", "The dispersion's lines are in the reciprocal axes of the conventional cell, and run from Γ up to the wave that doubles the primitive cell. A point with * is interpolated, which is least sure for the lowest branches, and can make a real mode imaginary. At ζ = 0 the longitudinal modes have their shift for that direction.", "A negative frequency is an imaginary one.", "Wavevectors q are in the reciprocal axes of the conventional cell.", "The vibrations are calculated without spin–orbit coupling, which can shift them with such heavy atoms.", "The remaining notes are on the crystal's structure and ground state.", "With spin–orbit coupling a gap in r²SCAN is usually too narrow, so it needn't be nearer the real one than the gap without."], "caution": "Some of these results are doubtful; see the notes after them.", "values": {"has_imaginary_modes": true, "most_imaginary_frequency_cm-1": -42, "most_imaginary_at": "q = (1/2, 0, 1/2)", "highest_frequency_cm-1": 811, "optical_frequencies_at_gamma_cm-1": [23, 39, 42, 59, 59, 86, 91, 98, 100, 114, 117, 130, 140, 149, 159, 192, 218, 219, 224, 234, 282, 284, 310, 377, 386, 397, 410, 634, 648, 682, 707, 785, 802], "highest_longitudinal_frequency_at_gamma_cm-1": 805, "frequencies_at_zone_boundary_cm-1": {"q = (1/2, 0, 1/2)": [-42, 30, 36, 45, 45, 69, 74, 77, 90, 97, 109, 126, 130, 145, 152, 159, 171, 175, 176, 203, 222, 228, 264, 304, 359, 376, 406, 416, 446, 468, 636, 645, 680, 750, 784, 796], "q = (1/2, 0, 0)": [-34, 30, 31, 33, 41, 66, 70, 91, 93, 99, 103, 109, 114, 126, 133, 142, 163, 177, 203, 218, 226, 231, 240, 311, 376, 379, 398, 411, 445, 455, 634, 646, 684, 707, 782, 800], "q = (0, 0, 1/2)": [-20, 28, 30, 40, 49, 59, 66, 70, 76, 86, 96, 112, 127, 129, 130, 156, 159, 166, 195, 205, 226, 226, 264, 280, 281, 302, 365, 399, 416, 434, 638, 646, 684, 776, 796, 811], "q = (0, 1/2, 0)": [-13, -13, 32, 32, 65, 65, 70, 70, 94, 94, 103, 103, 119, 119, 142, 142, 182, 182, 202, 202, 240, 240, 280, 280, 286, 286, 384, 384, 404, 404, 676, 676, 753, 753, 781, 781], "q = (0, 1/2, 1/2)": [8, 8, 40, 40, 58, 58, 72, 72, 96, 96, 100, 100, 134, 134, 151, 151, 176, 176, 207, 207, 243, 243, 274, 274, 282, 282, 378, 378, 416, 416, 672, 672, 757, 757, 782, 782], "q = (1/2, 1/2, 1/2)": [14, 14, 61, 61, 67, 67, 88, 88, 98, 98, 113, 113, 129, 129, 166, 166, 182, 182, 202, 202, 239, 239, 275, 275, 368, 368, 410, 410, 450, 450, 669, 669, 738, 738, 775, 775], "q = (1/2, 1/2, 0)": [41, 41, 50, 50, 72, 72, 85, 85, 98, 98, 101, 101, 131, 131, 145, 145, 181, 181, 214, 214, 237, 237, 279, 279, 380, 380, 405, 405, 444, 444, 673, 673, 724, 724, 775, 775]}, "dispersion_cm-1": {"(ζ, 0, 0)": {"ζ = 0": [0, 0, 0, 23, 39, 42, 59, 59, 86, 91, 100, 100, 116, 117, 130, 140, 149, 163, 193, 218, 219, 224, 234, 282, 310, 371, 377, 397, 406, 432, 635, 648, 682, 716, 791, 802], "ζ = 1/4*": [-23, 22, 27, 31, 53, 53, 56, 78, 92, 98, 101, 108, 114, 120, 134, 145, 158, 169, 195, 219, 224, 225, 237, 310, 358, 377, 389, 404, 420, 446, 641, 648, 683, 711, 786, 801], "ζ = 1/2": [-34, 30, 31, 33, 41, 66, 70, 91, 93, 99, 103, 109, 114, 126, 133, 142, 163, 177, 203, 218, 226, 231, 240, 311, 376, 379, 398, 411, 445, 455, 634, 646, 684, 707, 782, 800]}, "(0, ζ, 0)": {"ζ = 0": [0, 0, 0, 23, 42, 45, 59, 59, 86, 91, 98, 106, 114, 117, 140, 149, 159, 192, 209, 219, 224, 234, 262, 282, 284, 310, 377, 386, 397, 410, 648, 682, 707, 762, 785, 802], "ζ = 1/4*": [-20, 20, 28, 33, 47, 53, 68, 72, 84, 88, 98, 112, 116, 116, 142, 144, 166, 195, 198, 213, 234, 244, 262, 284, 284, 301, 380, 386, 400, 409, 663, 680, 717, 766, 784, 793], "ζ = 7/24*": [-21, 22, 24, 34, 51, 55, 69, 76, 83, 90, 98, 112, 116, 117, 142, 143, 169, 195, 195, 211, 236, 244, 264, 284, 284, 298, 381, 386, 400, 408, 666, 680, 722, 766, 783, 790], "ζ = 1/2": [-13, -13, 32, 32, 65, 65, 70, 70, 94, 94, 103, 103, 119, 119, 142, 142, 182, 182, 202, 202, 240, 240, 280, 280, 286, 286, 384, 384, 404, 404, 676, 676, 753, 753, 781, 781]}, "(0, 0, ζ)": {"ζ = 0": [0, 0, 0, 23, 39, 42, 59, 59, 86, 91, 100, 100, 115, 117, 130, 140, 149, 191, 218, 219, 224, 226, 234, 282, 287, 310, 377, 397, 408, 439, 635, 648, 682, 774, 802, 805], "ζ = 1/4*": [-14, 13, 32, 33, 50, 52, 56, 58, 85, 89, 92, 105, 122, 124, 129, 147, 155, 189, 192, 209, 228, 228, 252, 281, 284, 306, 370, 398, 413, 437, 636, 647, 683, 775, 798, 809], "ζ = 1/2": [-20, 28, 30, 40, 49, 59, 66, 70, 76, 86, 96, 112, 127, 129, 130, 156, 159, 166, 195, 205, 226, 226, 264, 280, 281, 302, 365, 399, 416, 434, 638, 646, 684, 776, 796, 811]}}, "density_of_states": {"bin_width_cm-1": 50, "percent_of_modes": [9, 18, 13, 10, 10, 5, 2, 7, 7, 1, 0, 0, 1, 6, 3, 6, 0], "percent_imaginary": 1.8}, "mean_frequency_cm-1": null, "zero_point_energy_meV_per_atom": null, "vibrational_entropy_J_per_K_mol_atoms": null, "isochoric_heat_capacity_J_per_K_mol_atoms": null}, "structure": {"cell": {"a": 4.567, "b": 7.241, "c": 6.779, "beta": 87.87}, "sites": [["Bi", "2e", 0.1035, 0.25, 0.1387], ["Te", "2e", 0.7941, 0.25, 0.6446], ["O", "2e", 0.114, 0.25, 0.4638], ["O", "4f", 0.0766, 0.5668, 0.1848], ["F", "2e", 0.6337, 0.25, 0.1998]], "relaxed_in": "r²SCAN", "starting_structure": "a calculated one, made by putting other elements into a structure from the Materials Project or the Crystallography Open Database and relaxing it with the learned potential PET-OMat"}, "ground_state": {"method": "r²SCAN", "program": "our DFT code", "energy_above_hull_meV_per_atom": 35, "magnetic_order": "none"}, "notes_on_the_results": {"notes": ["There are imaginary modes at 5 of the 10 wavevectors that were calculated. The lowest calculated mode is 42i cm⁻¹ at q = (1/2, 0, 1/2). It has 48% of its kinetic energy on O, 29% on F and 14% on Te. F moves furthest. So the crystal would distort at 0 K, unless zero-point motion prevents it. Heat can make such a structure stable, which harmonic phonons can't show.", "The sums over the modes don't count as values, since they need every mode to be real. With every imaginary mode, which is 1.8% of all, taken as a real one of the same size, the sums over the zone give a mean frequency of 272 cm⁻¹, a zero-point energy of 50.6 meV per atom, and at 298 K an entropy of 31.3 and a heat capacity of 20.7 J/(K·mol of atoms). The lowest gap in the spectrum runs from 469 to 634 cm⁻¹.", "The remaining notes are on the crystal's structure and ground state.", "The crystal lies 35 meV per atom above another structure of this formula, one built by analogy with a form of BiSeO₃F, in space group Pca2_1.", "Without spin–orbit coupling, a wide gap in r²SCAN of an oxide of Bi is typically within about 10% of the measured edge of absorption."]}, "run_times": {"this_property": ["Our DFT code, r²SCAN single point, 92 runs: from 9 s (12 atoms, 48 k-points) to 84 s (24 atoms, 24 k-points) on 4 vCPUs, summing to 54 min.", "Our DFT code, r²SCAN single point, 36 runs (48 atoms, 12 k-points): 21 to 50 s each on 16 vCPUs, summing to 17 min.", "Our DFT code, r²SCAN DFPT permittivity and Born charges with their ground state (12 atoms, 40 k-points, further k-points of its own for the field's response): 22 s on 16 vCPUs (Intel Xeon).", "phonopy, phonon spectrum and thermal properties from given force constants (12 atoms): 8 s on 4 vCPUs (Intel Xeon).", "phonopy, phonon density of states from given force constants (12 atoms): 3 s on 4 vCPUs (Intel Xeon).", "phonopy, phonon dispersion from given force constants (12 atoms): 2 s on 4 vCPUs (Intel Xeon).", "Together these used 8.2 vCPU-hours."]}}